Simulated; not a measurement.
{"formula": "C8H14O6", "space_group": "P2_1", "property": "relaxed structure and formation energy", "method": {"name": "r²SCAN+rVV10", "program": "dft", "known_error": "On molecular and organic crystals with hydrogen in our tests, none with a Hubbard U, it put 14 formation energies 0.1 eV per atom below their measured enthalpies, and made volumes 5% too small, on average. Its competing phases and elements may have used any of our builds. Put on one zero, their energies agreed within 0.13 meV per atom in nine of ten, but about one magnetic run in fifty ended in another state."}, "notes": ["The hull is built from a list of measured and predicted phases of these elements, in the same method. Most of those were relaxed by a learned potential and then loosely by DFT, which in a few left the potential's cell as it was.", "The formation energy leaves out zero-point energy, which matters with so much hydrogen.", "The cohesive energy is relative to free atoms, and not to free molecules.", "An organic compound can lie far above the hull and still keep, since its bonds change only over high barriers.", "The groups are judged by their atoms' distances, and leave out bonds to metals.", "A label such as C1 counts that element's sites, in the structure's order.", "The formation energy is relative to graphite, H₂ molecules and O₂ molecules.", "Our list of phases has no other structure of this formula, so none was compared.", "In a crystal of molecules, the gap in r²SCAN+rVV10 was typically 35 to 45% narrower than by G₀W₀ in our tests."], "values": {"formation_energy_eV_per_atom": -0.493, "energy_above_hull_meV_per_atom": 216, "cohesive_energy_eV_per_atom": 4.47, "band_gap_eV": 6.16, "gap_is_direct": false, "least_direct_gap_eV": 6.19, "density_g_per_cm3": 1.59, "volume_Å3_per_atom": 7.7, "magnetic_order": "none", "covalent_groups_of_non_metals_per_formula_unit": {"C8H14O6": 1}, "dimensions_of_bonding": 0, "is_polar": true, "nearest_neighbours_Å": {"H–O": 0.97, "C–H": 1.09, "C–O": 1.39}, "neighbours": {"C1, C2, C4 and C7": "1 H at 1.10 Å, 1 O at 1.41 to 1.43 Å and 2 C at 1.51 to 1.54 Å", "C3": "2 H at 1.09 and 1.10 Å (109° apart), 1 O at 1.43 Å and 1 C at 1.51 Å (O–C–C 107°)", "C5 and C6": "1 H at 1.09 to 1.10 Å, 2 O at 1.39 to 1.44 Å and 1 C at 1.50 to 1.54 Å", "C8": "3 H at 1.09 Å and 1 C at 1.50 Å", "H1, H3, H5, H6, H7, H8, H9, H10, H11, H12 and H14": "1 C at 1.09 to 1.10 Å", "H2": "1 O at 0.97 Å, facing 1 O at 1.96 Å (O–H···O 161°)", "H4 and H13": "1 O at 0.98 to 0.99 Å, facing 1 O at 1.70 to 1.75 Å (O–H···O 163 to 171°)", "O1, O4 and O6": "1 H at 0.97 to 0.99 Å and 1 C at 1.39 to 1.42 Å", "O2, O3 and O5": "2 C at 1.41 to 1.44 Å (111 to 112° apart)"}, "lowest_mixture_of_other_formulas": [{"formula": "H2O", "space_group": "R-3", "share_of_atoms": 0.643, "formation_energy_eV_per_atom": -1.067, "structure_is_from": "the Materials Project"}, {"formula": "C", "share_of_atoms": 0.268}, {"formula": "CH4", "space_group": "I-43m", "share_of_atoms": 0.089, "formation_energy_eV_per_atom": -0.258, "structure_is_from": "the Materials Project"}], "energy_above_that_mixture_meV_per_atom": 216}, "structure": {"cell": {"a": 4.77, "b": 6.694, "c": 13.548, "beta": 94.65}, "sites": [["C", "2a", 0.0388, 0, 0.293], ["C", "2a", 0.0618, 0.6841, 0.765], ["C", "2a", 0.0818, 0.0536, 0.4016], ["C", "2a", 0.0932, 0.6378, 0.8744], ["C", "2a", 0.1817, 0.3836, 0.3568], ["C", "2a", 0.1843, 0.2817, 0.8244], ["C", "2a", 0.2846, 0.4565, 0.8921], ["C", "2a", 0.3963, 0.5464, 0.3701], ["H", "2a", 0.0222, 0.9271, 0.6172], ["H", "2a", 0.0968, 0.5766, 0.167], ["H", "2a", 0.114, 0.1008, 0.101], ["H", "2a", 0.046, 0.8493, 0.9684], ["H", "2a", 0.1189, 0.5989, 0.5705], ["H", "2a", 0.1715, 0.9298, 0.4461], ["H", "2a", 0.2429, 0.9548, 0.2681], ["H", "2a", 0.267, 0.7312, 0.7409], ["H", "2a", 0.3421, 0.1627, 0.8284], ["H", "2a", 0.3198, 0.6794, 0.3308], ["H", "2a", 0.443, 0.5821, 0.4481], ["H", "2a", 0.4108, 1.0001, 0.6612], ["H", "2a", 0.4744, 0.3535, 0.0179], ["H", "2a", 0.497, 0.4962, 0.8737], ["O", "2a", 0.0718, 0.7148, 0.1458], ["O", "2a", 0.1392, 0.341, 0.2533], ["O", "2a", 0.1615, 0.3443, 0.7227], ["O", "2a", 0.1983, 0.8072, 0.9283], ["O", "2a", 0.2804, 0.2138, 0.4106], ["O", "2a", 0.2866, 0.4011, 0.9926]], "relaxed_in": "r²SCAN+rVV10", "before_relaxation": {"source": "a measured one from the Crystallography Open Database", "space_group": "P2_1", "cell": {"a": 5.012, "b": 6.738, "c": 13.748, "beta": 97.31}, "sites": [["C", "2a", 0.0323, 0, 0.2886], ["C", "2a", 0.0593, 0.6835, 0.7709], ["C", "2a", 0.0625, 0.0552, 0.3952], ["C", "2a", 0.0911, 0.6373, 0.8783], ["C", "2a", 0.1716, 0.3808, 0.3545], ["C", "2a", 0.1859, 0.2855, 0.8315], ["C", "2a", 0.2809, 0.4614, 0.898], ["C", "2a", 0.3876, 0.5354, 0.3734], ["H", "2a", 0.0008, 0.9325, 0.626], ["H", "2a", 0.0721, 0.5968, 0.1497], ["H", "2a", 0.0884, 0.1014, 0.1022], ["H", "2a", 0.0911, 0.8364, 0.9748], ["H", "2a", 0.1124, 0.6001, 0.5864], ["H", "2a", 0.1232, 0.9388, 0.4361], ["H", "2a", 0.2101, 0.9551, 0.2708], ["H", "2a", 0.2357, 0.7292, 0.7523], ["H", "2a", 0.3214, 0.1761, 0.8423], ["H", "2a", 0.332, 0.6558, 0.3362], ["H", "2a", 0.4168, 0.5665, 0.4436], ["H", "2a", 0.4451, 0.9849, 0.6473], ["H", "2a", 0.4491, 0.37, 0.0191], ["H", "2a", 0.4645, 0.502, 0.8844], ["O", "2a", 0.0579, 0.7199, 0.1408], ["O", "2a", 0.1382, 0.3364, 0.2521], ["O", "2a", 0.1595, 0.3445, 0.7314], ["O", "2a", 0.1932, 0.8081, 0.9329], ["O", "2a", 0.2557, 0.2108, 0.4111], ["O", "2a", 0.2932, 0.4091, 0.9983]]}}, "measured": ["Measured at 173 K: a = 5.012 Å, b = 6.738 Å, c = 13.748 Å and β = 97.31° (Sah et al., Journal of the Chemical Society, Dalton Transactions, 2000; COD 7009961). The relaxed volume is 6.4% smaller. In the measured cell, the relaxed fractional coordinates put every atom but H within 0.13 Å of its measured place, and every H within 0.30 Å. A measured place of H is often rough, above all where it was found with X-rays, which hardly see H and put it too near the atom that it is bonded to."], "notes_on_the_results": {"notes": ["DFT reaches this structure both by itself and after a learned potential has taken the relaxation's first steps. No distortion of lower symmetry was looked for, except any that an order of spins or orbitals brings, so the crystal may be unstable against one.", "Its volume ends 6% smaller than in the measured structure from which it began. The calculation leaves out thermal and zero-point expansion.", "The strongest bonds, judged by their lengths, form separate C₈H₁₄O₆ groups, and the shortest contact between those is H–O at 1.70 Å. Between atoms other than H it is O–O at 2.67 Å.", "No moments survive from a start with parallel spins.", "The band gap is indirect, from a point near k = (0.5, 0.33, −0.42) to the zone-boundary point k = (0.5, 0, −0.5). The least direct gap lies at the zone-boundary point k = (0.5, 0, −0.5). Here k is in the reciprocal axes of the conventional cell."]}, "run_times": {"relaxation_and_ground_state": ["The learned potential PET-MAD, first guess at the structure, which DFT may not use (56 atoms): 43 s on 4 vCPUs (AMD EPYC).", "r²SCAN+rVV10 single point, 2 runs (56 atoms, 24 k-points, spin-polarised): 17 to 19 s each on 16 vCPUs (AMD EPYC).", "r²SCAN+rVV10 relaxation, 5 runs (56 atoms): from 10 s (24 k-points, 2 steps) to 24 s (96 k-points, 2 steps) on 16 vCPUs (AMD EPYC), summing to 97 s.", "r²SCAN+rVV10 single point with band energies, 2 runs (56 atoms, 24 k-points): 19 s (bands at 39 k-points) and 22 s (bands at 59 k-points) on 16 vCPUs (AMD EPYC).", "Together these used 49 vCPU-minutes."]}}